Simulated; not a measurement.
{"formula": "SnO2", "space_group": "Pbcn", "property": "infrared spectrum", "method": {"name": "r²SCAN, from the harmonic vibrations at Γ and the Born charges", "program": "dft", "known_error": "In our tests of r²SCAN on 200 measured infrared and Raman lines of 41 crystals, half of the frequencies were within 1.6% and nine in ten within 7%, soft ones worst, but no intensity was compared with a measurement."}, "notes": ["By symmetry, the optical modes are 4Ag + 5B1g + 4B2g + 5B3g, seen in Raman spectra alone; 4B1u + 3B2u + 4B3u, seen in infrared spectra alone; and 4Au, seen in neither.", "The lines are at their harmonic, transverse frequencies. Stability away from Γ wasn't calculated. Only some are described one by one, mostly the strongest. Intensities are areas, averaged over directions and for a mole of the formula as it's written. A relative one has the largest as 100, and is null where symmetry forbids the line. Brackets give the direction of the field that is absorbed. Only the main shares of the kinetic energy are given. A line with no motion named may still stretch bonds.", "The values leave out spin–orbit coupling.", "The remaining notes are on the crystal's structure and ground state.", "The gap of an oxide of Zn, Cd, In or tetravalent Sn in r²SCAN is often half the real one."], "values": {"infrared_active_lines": 11, "strongest_line_cm-1": 519, "its_intensity_km_per_mol": 446, "total_intensity_km_per_mol": 2280, "highest_polar_longitudinal_frequency_cm-1": 735, "lines": [{"frequency_cm-1": 144, "symmetry": "Ag", "relative_intensity": null, "raman_active": true, "kinetic_energy": "Sn 93%"}, {"frequency_cm-1": 179, "symmetry": "B1u (∥ c)", "relative_intensity": 11, "raman_active": false, "kinetic_energy": "O 77%, Sn 23%"}, {"frequency_cm-1": 233, "symmetry": "B3u (∥ a)", "relative_intensity": 47, "raman_active": false, "kinetic_energy": "O 88%"}, {"frequency_cm-1": 290, "symmetry": "B2u (∥ b)", "relative_intensity": 63, "raman_active": false, "kinetic_energy": "O 87%"}, {"frequency_cm-1": 415, "symmetry": "B1u (∥ c)", "relative_intensity": 74, "raman_active": false, "kinetic_energy": "O 90%", "motion": "stretches Sn–O"}, {"frequency_cm-1": 516, "symmetry": "B3u (∥ a)", "relative_intensity": 39, "raman_active": false, "kinetic_energy": "O 93%", "motion": "stretches Sn–O"}, {"frequency_cm-1": 519, "symmetry": "B2u (∥ b)", "relative_intensity": 100, "raman_active": false, "kinetic_energy": "O 92%", "motion": "stretches Sn–O"}, {"frequency_cm-1": 542, "symmetry": "B1u (∥ c)", "relative_intensity": 79, "raman_active": false, "kinetic_energy": "O 92%", "motion": "stretches Sn–O"}, {"frequency_cm-1": 590, "symmetry": "B3u (∥ a)", "relative_intensity": 80, "raman_active": false, "kinetic_energy": "O 93%", "motion": "stretches Sn–O"}, {"frequency_cm-1": 743, "symmetry": "B2g", "relative_intensity": null, "raman_active": true, "kinetic_energy": "O 99%", "motion": "stretches Sn–O"}], "all_absorbing_lines_cm-1": [179, 197, 233, 290, 313, 415, 516, 519, 542, 590, 654], "their_relative_intensities": [11, 0, 47, 63, 9, 74, 39, 100, 79, 80, 9]}, "structure": {"cell": {"a": 4.731, "b": 5.744, "c": 5.239}, "sites": [["Sn", "4c", 0, 0.165, 0.25], ["O", "8d", 0.2298, 0.1077, 0.5789]], "relaxed_in": "r²SCAN", "starting_structure": "a calculated one from the Open Quantum Materials Database"}, "ground_state": {"method": "r²SCAN", "program": "dft", "energy_above_hull_meV_per_atom": 17, "magnetic_order": "none"}, "notes_on_the_results": {"notes": ["The Born charges, as means over directions and each element's atoms, are 4.30 for Sn and −2.15 for O.", "The remaining notes are on the crystal's structure and ground state.", "The crystal lies 17 meV per atom above another structure of this formula, one from the Materials Project in space group P4_2/mnm."]}, "run_times": {"this_property": ["r²SCAN DFPT Γ-point phonons, permittivity and Born charges with their ground state (12 atoms, 120 k-points, 288-point k-mesh for the field's response in a reduced basis): 1.8 min on 16 vCPUs (AMD EPYC)."]}}